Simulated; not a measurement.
{"formula": "Zr4Cu3Au", "space_group": "Pmm2", "property": "Mössbauer parameters", "of": {"nucleus": "197Au"}, "method": {"name": "r²SCAN", "program": "dft", "known_error": "Those of linear gold(I) were 11 to 38% too small, and those of square-planar gold(III) up to 1.9 mm/s off, most of all where the measured one is near zero. These runs use the DFT code's usual PAW data, as the ground state did."}, "notes": ["The hyperfine field rests on the calculated magnetic order, leaves out its orbital and dipolar parts, which can be as large, and isn't given as a value. It has hardly been tested at this nucleus, and may be several times off.", "Spin–orbit coupling is left out, which can move the gradients at and beside Au. In our tests it moved some heavy elements' by next to nothing, and Bi's in Bi₂Se₃ by over half.", "The gradients are those of the magnetic state, whose order, uneven filling of the orbitals or slight distortion can give a site a gradient or an asymmetry that the structure's symmetry forbids.", "The line was fitted to shifts from −1.47 to +2.45 mm/s, so one outside that range may be further off."], "caution": "The crystal's structure or ground state is in some doubt; see the notes after the results.", "values": {"sites": {"Au": {"isomer_shift_mm_per_s": null, "quadrupole_splitting_mm_per_s": 3.72, "Vzz_1e21_V_per_m2": 35.0, "asymmetry": 0.14, "Vzz_axis": "along a", "contact_hyperfine_field_T": null}}}, "structure": {"cell": {"a": 3.302, "b": 4.17, "c": 10.564}, "sites": [["Zr", "1a", 0, 0, 0], ["Zr", "1b", 0, 0.5, 0.3213], ["Zr", "1c", 0.5, 0, 0.5142], ["Zr", "1d", 0.5, 0.5, 0.8042], ["Cu", "1a", 0, 0, 0.7305], ["Cu", "1b", 0, 0.5, 0.59], ["Cu", "1c", 0.5, 0, 0.2439], ["Au", "1d", 0.5, 0.5, 0.0923]], "relaxed_in": "r²SCAN", "starting_structure": "a calculated one from the Alexandria database"}, "ground_state": {"method": "r²SCAN", "program": "dft", "energy_above_hull_meV_per_atom": 53, "magnetic_order": "ferromagnetic", "kind_of_order_is_decided_in_this_method": false}, "notes_on_the_results": {"notes": ["The parameters are for atoms at rest. Velocities are for the γ ray of 77.3 keV. The splitting has the sign of eQVzz, for the ground level's tabulated quadrupole moment Q of +547 mb (Stone, IAEA, INDC(NDS)-0833, 2021).", "At Au the isomer shift comes out as +6.64 mm/s.", "At Au the calculation gives a contact hyperfine field of +1.2 T, counted as positive along the crystal's net spin moment.", "By Löwdin's projections in the DFT code, Au's d orbitals hold 9.50 electrons, and dxy + dx²−y² − (dxz + dyz)/2 − dz² is −0.04, with z along the axis of Vzz. These counts move charge from anions to cations, so they compare only between sites with like neighbours, and to about 0.03 electron. A positive imbalance makes Vzz more positive, but uneven p orbitals, which aren't counted, often outweigh it.", "The isomer shift is against a source in Pt, from the density at the nucleus by a straight line that is fitted to the measured shifts of 12 sites. It misses those by nearly a fifth of their range, so the shift isn't given as a value.", "The remaining notes are on the crystal's structure and ground state.", "The magnetic order is undecided, since the lowest states are too close to rank with confidence. DFT often gives a metal weak moments that the real one lacks, so this one's may not be real."]}, "run_times": {"this_property": ["r²SCAN single point with electric field gradients (8 atoms, 2,736 k-points, spin-polarised): 8.4 min on 16 vCPUs (Intel Xeon).", "r²SCAN single point with electric field gradients on a coarser k-mesh as a check (8 atoms, 1,232 k-points, spin-polarised): 6.3 min on 16 vCPUs (Intel Xeon).", "r²SCAN single point (8 atoms, 594 k-points, spin-polarised): 1.7 min on 16 vCPUs (AMD EPYC).", "Together these used 4.4 vCPU-hours."]}}